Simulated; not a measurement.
{"material": "amorphous SnO₂", "defect": "As in place of Sn", "method": "These results are calculated by density functional theory, in the hybrid HSE06 unless a key names another functional. The film is modelled by 6 periodic cells, with no surface, which were chosen from 8 for a low energy and a wide gap. First the learned potential PET-MAD-S 1.6 quenched them from the melt at about 60 K/ps, with springs to keep hot anions from pairing. r²SCAN then aged each by keeping whichever of over 100 local disturbances lowered it, and r²SCAN+rVV10 relaxed it to zero stress. Plain r²SCAN then relaxed its atoms once more. Each site is a random Sn atom of a cell. The film only relaxes about the defect, and isn't melted or annealed with it, so an impurity that was there during growth may be bonded otherwise. Our plane-wave PAW DFT code relaxed each charge at fixed volume and spin, first in r²SCAN (500 eV) from distorted starts and from the neighbouring charges' structures, and then in HSE06 (450 eV) from the best of those, at the k-point (¼, ¼, ¼), with Γ too for the band edges. Spin–orbit coupling and zero-point motion are left out. Charged cells have Kumagai and Oba's correction, and vertical levels that of Gake et al., both in our own code, with the film's dielectric constants from perturbation theory in r²SCAN, at Γ in one to three of its cells.", "known_error": "In our tests, mostly on vacancies, H and main-group guests in oxides and nitrides, a site's thermodynamic level in HSE06 moved by 0.05 eV in VASP at the same structures (root mean square), by 0.2 in a cell four times as large, and by 0.2 with 60% more starts, which moved a mean of six sites by 0.1. Most hardly moved, and a few by 1 eV or more. Those starts moved HSE06's vertical levels by 0.4 eV, and formation energies in both HSE06 and r²SCAN by 0.2, apart from two sites in Si₃N₄. Where we compared them, HSE06's gaps of such cells lay from about 1.5 eV under measured ones (SiO₂ and AlN) to about 1 over (Nb₂O₅), so whether a level near an edge is in a real film's gap isn't settled.", "check_against_measurements": "In HSE06, eleven vertical levels in amorphous oxides were 0.9 eV from measured absorption, photoemission and detrapping energies (root mean square), which misses our bar of 0.6, though an absorption also has the attraction that these leave out. The error in a change was 1.2 eV, against 2.1 for predicting none. HSE06's thermodynamic levels in two silicate glasses failed against redox potentials in melts: under 80% of pairs were in order, and changes were worse than predicting none. A melt compensates each charge and these cells don't, and the errors follow the defect's charge, by about 1 eV for each unit.", "definitions": "A level is the Fermi level at which two relaxed charges are equal in energy, whatever barrier lies between them. A vertical level keeps the atoms of its first charge, and has no attraction between electron and hole. Each method's edges are its own highest filled and lowest empty levels of the same cell with nothing added. They can be tail states, and they and the film's own traps can lie on the miscoordinated atoms that a fast quench leaves. U is the level at which a charge gains an electron less that at which it loses one. It is given only at sites where every carrier is on or beside the defect, and the spin on the As changes in both steps with no bond between anions made or broken, so its mean needn't be the difference of the mean levels. A carrier counts as spread if under about half of it lies in a sphere of 15 atoms' volume. So small a cell can't hold a shallow, hydrogen-like state. A state with no unpaired electron is spin-restricted. Each method has its own state of each charge, which is the lowest that it found, except that one with a spread carrier has to be 0.7 eV lower to count, and one with a carrier trapped elsewhere 0.5 eV. Charges that weren't tried can be lower, as the film itself can trap further carriers. A bond is any contact within 0.45 Å of the covalent radii's sum that no third atom bridges at over 80°. Formation energies have the Fermi level at the method's own valence edge, and exchange atoms with black As and grey Sn. They leave out what the glass itself gained, where undoing the defect shows a gain. If the As held all the change, its formal valence would be the charge plus 4. An atom's spin or share is that in its Voronoi cell.", "charges_tried": ["+1", "0", "−1"], "site": "1 of 6", "place_angstrom": [2.92, 10.64, 7.94], "bonds_of_the_Sn_that_was_there_in_r2scan": "O at 1.98, O at 2.06, O at 2.11, O at 2.13, O at 2.18, O at 2.25 Å", "the_host_cells_atoms_by_number_of_bonds_in_r2scan": {"O": {"2": 5, "3": 62, "4": 3}, "Sn": {"5": 4, "6": 29, "7": 2}}, "structure_before_relaxing_made_from_the_r2scan_host": {"lattice_angstrom": [[10.602, -0.053, 0.239], [-0.054, 11.12, -0.264], [0.242, -0.263, 10.924]], "positions_angstrom": {"O1": [1.65, 2.74, 5.68], "O2": [2.66, 5.49, 4.96], "O3": [7.41, 0.37, 5.89], "O4": [7.92, 1.94, 10.71], "O5": [7.89, 7.02, 9.37], "O6": [4.14, 10.23, 9.63], "O7": [2.91, 3.25, 3.35], "O8": [1.44, 6.96, 2.18], "O9": [3.65, 5.37, 1.95], "O10": [7.03, 9.07, 6.51], "O11": [3.47, 8.07, 3.47], "O12": [10.65, 2.33, 10.8], "O13": [3.92, 4.09, 7.29], "O14": [6.04, 5.16, 8.95], "O15": [4.78, 7.56, 8.81], "O16": [5.11, 10.48, 3.61], "O17": [9.92, 7.52, 5.98], "O18": [1.2, 3.6, 8.35], "O19": [5.1, 0.08, 7.73], "O20": [2.6, 2.43, 0.7], "O21": [1.76, 8.04, 5.67], "O22": [6.8, 9.24, 9.36], "O23": [4.66, 9.25, 1.39], "O24": [6.0, 4.23, 0.2], "O25": [6.29, 0.24, 0.86], "O26": [1.23, 9.69, 3.37], "O27": [10.28, 8.67, 0.26], "O28": [3.11, 0.75, 3.04], "O29": [4.24, 9.07, 6.22], "O30": [2.21, -0.26, 6.39], "O31": [0.73, 4.78, 10.64], "O32": [10.18, 0.69, 7.74], "O33": [8.98, 3.09, 8.54], "O34": [6.59, 1.6, 3.68], "O35": [6.72, 6.08, 1.84], "O36": [3.02, 1.63, 8.25], "O37": [5.17, 6.5, 6.67], "O38": [0.28, 1.32, 3.95], "O39": [4.67, 1.36, 5.63], "O40": [7.97, 6.03, 4.22], "O41": [9.54, 6.23, 1.57], "O42": [0.48, 0.4, 1.63], "O43": [7.64, 8.59, 0.93], "O44": [5.81, 3.66, 4.88], "O45": [5.17, 2.55, 1.91], "O46": [4.93, 7.05, 0.31], "O47": [6.6, 2.84, 7.31], "O48": [5.47, 1.95, 9.53], "O49": [8.61, 4.67, 10.46], "O50": [2.73, 6.84, 10.25], "O51": [7.82, 0.35, 8.64], "O52": [9.52, 8.58, 3.3], "O53": [3.47, 4.07, 9.98], "O54": [8.45, 3.22, 2.33], "O55": [2.49, 6.27, 7.48], "O56": [9.6, 10.63, 10.35], "O57": [7.67, 5.95, 6.82], "O58": [8.22, 11.07, 2.39], "O59": [10.66, 5.15, 7.08], "O60": [10.64, 6.65, 9.26], "O61": [1.75, 9.07, 8.59], "O62": [0.66, 3.79, 2.19], "O63": [6.53, 8.31, 3.24], "O64": [2.26, 9.52, 0.71], "O65": [1.62, 0.42, 9.66], "O66": [8.85, 3.56, 5.44], "O67": [9.93, 10.46, 5.32], "O68": [9.52, 8.97, 8.14], "O69": [0.2, 5.81, 4.02], "O70": [4.99, 6.31, 4.19], "Sn71": [1.95, 5.13, 3.09], "Sn72": [6.92, 5.88, 10.75], "Sn73": [9.34, 5.52, 5.63], "Sn74": [7.15, 1.9, 1.73], "Sn75": [8.64, 10.34, 6.86], "Sn76": [3.64, 7.3, 5.5], "Sn77": [6.51, 9.97, 2.09], "Sn78": [0.96, 10.14, 10.61], "Sn79": [3.13, 9.88, 2.65], "Sn80": [7.07, 3.28, 9.33], "Sn81": [10.19, 4.69, 9.04], "Sn82": [4.15, 3.81, 0.77], "Sn83": [4.93, 7.07, 2.36], "Sn84": [4.71, 2.22, 7.49], "Sn85": [6.59, 7.56, 7.84], "Sn86": [0.79, 0.98, 5.91], "Sn87": [4.02, 8.39, 10.51], "Sn88": [3.98, 5.65, 8.75], "Sn89": [5.54, 10.44, 5.61], "Sn90": [6.33, 5.49, 5.34], "Sn91": [4.56, 2.13, 3.8], "Sn92": [0.55, 7.86, 4.03], "Sn93": [9.67, 4.19, 1.18], "Sn94": [8.71, 8.8, 10.06], "Sn95": [9.99, 10.62, 3.24], "Sn96": [6.08, -0.03, 9.67], "Sn97": [1.54, 1.96, 2.46], "Sn98": [2.0, 2.49, 9.81], "Sn99": [9.46, 1.25, 9.55], "Sn100": [8.16, 7.27, 2.6], "Sn101": [7.34, 2.36, 5.42], "Sn102": [0.69, 6.99, 0.25], "Sn103": [2.0, 4.42, 6.6], "Sn104": [0.64, 7.77, 7.4], "As105": [2.92, 10.64, 7.94]}}, "gap_in_hse06_ev": 2.41, "gap_in_r2scan_ev": 1.31, "levels": [{"charges": "+1/0", "above_valence_edge_in_hse06_ev": 2.98, "below_conduction_edge_in_hse06_ev": -0.57, "above_valence_edge_in_r2scan_ev": 1.99, "notes_on_hse06": ["Here it lies above the conduction edge, so charge 0 is at best metastable."]}, {"charges": "0/−1", "above_valence_edge_in_hse06_ev": 2.37, "below_conduction_edge_in_hse06_ev": 0.05, "above_valence_edge_in_r2scan_ev": 1.53, "notes_on_hse06": ["Here neither charge is the lowest anywhere in the gap."]}, {"charges": "+1/−1", "above_valence_edge_in_hse06_ev": 2.67, "below_conduction_edge_in_hse06_ev": -0.26, "above_valence_edge_in_r2scan_ev": 1.76, "notes_on_hse06": ["Here it lies above the conduction edge, so charge −1 is at best metastable."]}], "vertical_levels": [{"from_charge": "0", "to_charge": "+1", "above_valence_edge_in_hse06_ev": 1.17, "below_conduction_edge_in_hse06_ev": 1.25}, {"from_charge": "−1", "to_charge": "0", "above_valence_edge_in_hse06_ev": 1.21, "below_conduction_edge_in_hse06_ev": 1.2}], "u_by_charge_in_hse06_ev": {"0": -0.61}, "gained_by_the_glass_itself_in_hse06_ev": 0.04, "states_in_hse06": [{"charge": "+1", "unpaired_electrons": 0, "lowest_of_the_charges_tried_at_fermi_levels": "throughout the gap", "formation_energy_in_r2scan_ev": 0.56, "correction_included_in_hse06_ev": 0.1, "bonds_of_the_added_As": "O at 1.72, O at 1.75, O at 1.79, O at 1.79, O at 1.86 Å", "unpaired_electrons_tried_in_either_method": [0], "starts": {"HSE06": 1, "r²SCAN": 8}, "largest_force_ev_per_angstrom": 0.017, "relaxed_positions_of_atoms_that_moved_over_0.15_angstrom": {"O1": [2.0, 2.46, 5.9], "O3": [7.55, 0.39, 5.84], "O5": [7.75, 7.09, 9.3], "O6": [3.96, 10.26, 9.44], "O10": [7.24, 9.15, 6.5], "O13": [3.81, 3.87, 7.37], "O17": [10.14, 7.57, 6.06], "O19": [5.3, 0.06, 7.69], "O21": [1.98, 8.05, 5.69], "O23": [4.66, 9.42, 1.25], "O26": [1.36, 9.72, 3.46], "O29": [4.8, 8.7, 6.18], "O30": [2.3, -0.36, 6.98], "O36": [3.04, 1.43, 8.6], "O37": [5.09, 6.18, 6.71], "O38": [0.33, 1.32, 4.13], "O40": [8.03, 6.22, 4.19], "O42": [0.4, 0.42, 1.78], "O44": [5.57, 3.59, 4.91], "O47": [6.48, 2.75, 7.32], "O55": [2.4, 6.12, 7.52], "O57": [7.63, 6.22, 6.75], "O58": [8.24, 10.97, 2.6], "O59": [10.56, 4.85, 6.92], "O60": [10.62, 6.59, 9.11], "O65": [1.49, 0.3, 9.81], "O66": [8.17, 3.98, 5.42], "O67": [10.14, 10.38, 5.47], "O68": [9.64, 9.04, 8.2], "O70": [5.15, 6.25, 4.19], "Sn73": [9.34, 5.74, 5.63], "Sn74": [7.0, 2.08, 1.67], "Sn76": [3.78, 7.18, 5.41], "Sn78": [0.79, 10.1, 10.87], "Sn84": [4.61, 2.02, 7.49], "Sn85": [6.45, 7.68, 7.68], "Sn86": [0.93, 0.86, 6.05], "Sn88": [4.07, 5.56, 8.57], "Sn90": [6.47, 5.33, 5.32], "Sn92": [0.71, 7.88, 4.05], "Sn95": [9.99, 10.62, 3.42], "Sn98": [1.95, 2.7, 9.9], "Sn101": [7.15, 2.31, 5.43], "Sn104": [0.81, 7.79, 7.44], "As105": [2.57, 10.74, 8.41]}}, {"charge": "0", "unpaired_electrons": 1, "carriers": "on or beside the defect", "formation_energy_in_r2scan_ev": 2.55, "bonds_of_the_added_As": "O at 1.75, O at 1.81, O at 1.87, O at 1.95, O at 2.27 Å", "atoms_with_most_spin": [{"atom": "As105", "spin": 0.35}, {"atom": "O6", "spin": 0.17, "from_the_added_atom_angstrom": 2.3, "bonds": "Sn at 2.02, Sn at 2.03, As at 2.27 Å"}, {"atom": "O61", "spin": 0.11, "from_the_added_atom_angstrom": 1.9, "bonds": "As at 1.87, Sn at 2.06, Sn at 2.44 Å"}], "other_minima": [{"uncorrected_energy_over_this_in_hse06_ev": 0.07, "unpaired_electrons": 1}], "unpaired_electrons_tried_in_either_method": [1], "starts": {"HSE06": 2, "r²SCAN": 15}, "largest_force_ev_per_angstrom": 0.056, "relaxed_positions_of_atoms_that_moved_over_0.15_angstrom": {"O1": [1.79, 2.6, 5.79], "O13": [3.84, 3.92, 7.32], "O17": [10.06, 7.6, 6.01], "O19": [5.25, 0.08, 7.71], "O29": [4.52, 8.85, 6.14], "O30": [2.01, -0.34, 6.82], "O36": [2.97, 1.54, 8.4], "O37": [5.15, 6.27, 6.69], "O40": [8.02, 6.23, 4.21], "O44": [5.59, 3.61, 4.89], "O57": [7.67, 6.17, 6.79], "O58": [8.24, 11.02, 2.55], "O59": [10.57, 4.93, 6.95], "O60": [10.63, 6.63, 9.11], "O66": [8.19, 3.97, 5.39], "Sn73": [9.34, 5.72, 5.63], "Sn74": [7.02, 2.05, 1.68], "Sn76": [3.74, 7.2, 5.43], "Sn84": [4.65, 2.06, 7.51], "Sn88": [4.08, 5.58, 8.58], "Sn90": [6.46, 5.36, 5.32], "Sn101": [7.14, 2.33, 5.42], "As105": [2.58, 10.74, 8.19]}}, {"charge": "−1", "unpaired_electrons": 0, "carriers": "on or beside the defect", "formation_energy_in_r2scan_ev": 4.08, "correction_included_in_hse06_ev": 0.17, "bonds_of_the_added_As": "O at 1.75, O at 1.94, O at 2.03, O at 2.06 Å", "other_minima": [{"uncorrected_energy_over_this_in_hse06_ev": 1.05, "unpaired_electrons": 2, "carriers": "some away from the defect"}], "unpaired_electrons_tried_in_either_method": [0, 2], "starts": {"HSE06": 2, "r²SCAN": 32}, "largest_force_ev_per_angstrom": 0.011, "relaxed_positions_of_atoms_that_moved_over_0.15_angstrom": {"O6": [4.27, 10.26, 9.95], "O19": [5.3, 0.15, 7.72], "O29": [4.26, 9.06, 6.03], "O30": [1.86, -0.24, 6.65], "O32": [10.04, 0.8, 7.72], "O61": [1.5, 9.15, 8.63], "Sn86": [0.63, 1.08, 5.9], "As105": [2.59, 10.72, 7.95]}}]}